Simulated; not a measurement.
{"formula": "Ca2ZnPN", "space_group": "P2_1/m", "property": "large polarons", "method": {"name": "r²SCAN, by Fröhlich's model and Feynman's solution of it, from the band masses, the Born charges and the vibrations at Γ", "program": "dft", "known_error": "In our tests on six simple semiconductors and halides, the electrons' coupling lay within 20% of the value that follows from measurements in five (listed by Devreese, arXiv:cond-mat/0004497) and was half of it in CuCl (whose measured phonon we took from memory), and holes, edges of d or f bands and compounds of Pb, Bi or Po weren't tested."}, "notes": ["Masses are in electron masses, at the polar phonons' energy from each band edge, and α is the Fröhlich coupling. The model leaves out short-range forces, which can trap a carrier whatever its α.", "Here k is in the reciprocal vectors of the cell that is given.", "The remaining notes are on the crystal's structure and ground state.", "The gap in r²SCAN is typically 20 to 30% too narrow, by our tests."], "caution": "Some of these results are doubtful; see the notes after them.", "structure": {"cell": {"a": 6.582, "b": 3.768, "c": 7.902, "beta": 107.37}, "sites": [["Ca", "2e", 0.1739, 0.25, 0.3755], ["Ca", "2e", 0.194, 0.25, 0.9657], ["Zn", "2e", 0.5264, 0.25, 0.7457], ["P", "2e", 0.6902, 0.25, 0.3029], ["N", "2e", 0.8301, 0.25, 0.8271]], "relaxed_in": "r²SCAN", "starting_structure": "a calculated one from the Alexandria database"}, "values": {"electron_frohlich_coupling": 1.23, "electron_polaron_binding_meV": 59, "electron_polaron_mass_m_e": 1.1, "hole_frohlich_coupling": 0.922, "hole_polaron_binding_meV": 44, "hole_polaron_mass_m_e": 0.42, "mean_longitudinal_polar_phonon_meV": 47}, "ground_state": {"method": "r²SCAN", "program": "dft", "energy_above_hull_meV_per_atom": 16, "magnetic_order": "none"}, "notes_on_the_results": {"notes": ["ε∞ is 7.29 and ε₀ is 16.1, and 1/ε∞ − 1/ε₀, as a mean over directions, is 0.0755. The longitudinal polar modes that screen most lie between 28 and 80 meV.", "Electrons, at a point near k = (0.32, 0.5, −0.22): the conductivity mass is 0.91, and α uses ⟨√m⟩² = 0.89, over 2 bands. Summed over the polar modes, α is 1.23, and with a mean phonon of 47 meV the length √(ħ/2mω) is 9.5 Å. The polaron is bound by 59.0 meV, and its mass is 1.1. By direction and band, the masses run from about 0.41 to 1.7 or more, so one mass stands for them only roughly.", "Holes, at Γ: the conductivity mass is 0.33, and α uses ⟨√m⟩² = 0.48. Summed over the polar modes, α is 0.92, and with a mean phonon of 47 meV the length √(ħ/2mω) is 13.0 Å. The polaron is bound by 43.9 meV, and its mass is 0.42. With the band's anisotropy, the coupling is taken to add to the polaron's mass as α = 1.31 would in a round band. By direction and band, the masses run from about 0.13 to 1.7 or more, so one mass stands for them only roughly.", "With so narrow a calculated gap, ε∞ and a light band's mass can be far off, and the polarons' values with them."]}, "run_times": {"this_property": ["r²SCAN DFPT Γ-point phonons, permittivity and Born charges with their ground state (10 atoms, 80 k-points, 252-point k-mesh for the density and further k-points of its own for the field's response): 2.7 min on 16 vCPUs (Intel Xeon).", "r²SCAN single point with band energies (10 atoms, 50 k-points, bands at 196 k-points): 6 s on 16 vCPUs (AMD EPYC).", "r²SCAN single point with band energies (10 atoms, 50 k-points, bands at 105 k-points): 18 s on 4 vCPUs (Intel Xeon).", "Together these used 45 vCPU-minutes."]}}